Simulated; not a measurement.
{"formula": "BaAl2Si2O8", "space_group": "C2/c", "property": "electric field gradients and quadrupole couplings", "method": {"name": "r²SCAN", "program": "dft", "known_error": "In our tests on 74 crystals, 83 quadrupole couplings of various elements lay typically 10% from the measured ones, and within 25% four times in five, though small ones can be far off."}, "notes": ["The gradients are for atoms at rest. Vzz is the tensor's principal value of largest size. A coupling is the size of eQVzz/h, for the isotope's tabulated quadrupole moment Q (Stone, IAEA, INDC(NDS)-0833, 2021). A site's number counts its element's sites in the structure's order.", "The remaining notes are on the crystal's structure and ground state.", "The gap in r²SCAN is typically 20 to 30% too narrow, by our tests."], "caution": "Some of these results are doubtful; see the notes after them.", "values": {"sites": {"Ba": {"Vzz_1e21_V_per_m2": -6.77, "asymmetry": 0.88, "isotope": "137Ba", "quadrupole_coupling_size_MHz": 38.7, "highest_NQR_line_MHz": 21.7}, "Al1": {"Vzz_1e21_V_per_m2": 0.91, "asymmetry": 0.76, "Vzz_axis": "towards a neighbouring O", "isotope": "27Al", "quadrupole_coupling_size_MHz": 3.23, "highest_NQR_line_MHz": 0.889}, "Al2": {"Vzz_1e21_V_per_m2": -1.18, "asymmetry": 0.98, "isotope": "27Al", "quadrupole_coupling_size_MHz": 4.17, "highest_NQR_line_MHz": 1.11}, "Si1": {"Vzz_1e21_V_per_m2": 0.99, "asymmetry": 0.95}, "Si2": {"Vzz_1e21_V_per_m2": 1.37, "asymmetry": 0.98}, "O1": {"Vzz_1e21_V_per_m2": 5.66, "asymmetry": 0.51, "isotope": "17O", "quadrupole_coupling_size_MHz": 3.5, "highest_NQR_line_MHz": 1.0}, "O2": {"Vzz_1e21_V_per_m2": 5.65, "asymmetry": 0.46, "isotope": "17O", "quadrupole_coupling_size_MHz": 3.5, "highest_NQR_line_MHz": 1.01}, "O3": {"Vzz_1e21_V_per_m2": 4.75, "asymmetry": 0.08, "isotope": "17O", "quadrupole_coupling_size_MHz": 2.94, "highest_NQR_line_MHz": 0.881}, "O4": {"Vzz_1e21_V_per_m2": 5.46, "asymmetry": 0.53, "isotope": "17O", "quadrupole_coupling_size_MHz": 3.38, "highest_NQR_line_MHz": 0.965}, "O5": {"Vzz_1e21_V_per_m2": 5.27, "asymmetry": 0.46, "isotope": "17O", "quadrupole_coupling_size_MHz": 3.26, "highest_NQR_line_MHz": 0.942}, "O6": {"Vzz_1e21_V_per_m2": 6.05, "asymmetry": 0.34, "isotope": "17O", "quadrupole_coupling_size_MHz": 3.75, "highest_NQR_line_MHz": 1.1}, "O7": {"Vzz_1e21_V_per_m2": 5.93, "asymmetry": 0.32, "isotope": "17O", "quadrupole_coupling_size_MHz": 3.67, "highest_NQR_line_MHz": 1.08}, "O8": {"Vzz_1e21_V_per_m2": 5.26, "asymmetry": 0.52, "isotope": "17O", "quadrupole_coupling_size_MHz": 3.25, "highest_NQR_line_MHz": 0.931}}}, "structure": {"cell": {"a": 13.31, "b": 13.079, "c": 8.657, "beta": 100.89}, "sites": [["Ba", "8f", 0.1856, 0.25, 0.2173], ["Al", "8f", 0.0768, 0.1273, 0.534], ["Al", "8f", 0.1332, 0.4331, 0.8907], ["Si", "8f", 0.0763, 0.3648, 0.5251], ["Si", "8f", 0.1416, 0.0688, 0.9019], ["O", "8f", 0.0467, 0.3712, 0.9891], ["O", "8f", 0.0557, 0.1192, 0.9897], ["O", "8f", 0.1069, 0.25, 0.4762], ["O", "8f", 0.1175, 0.4356, 0.3967], ["O", "8f", 0.1309, 0.054, 0.402], ["O", "8f", 0.1353, 0.3863, 0.7033], ["O", "8f", 0.1395, 0.1137, 0.7275], ["O", "8f", 0.2496, 0.1123, 0.0028]], "relaxed_in": "r²SCAN", "starting_structure": "a calculated one from the Materials Project"}, "ground_state": {"method": "r²SCAN", "program": "dft", "energy_above_hull_meV_per_atom": 0, "magnetic_order": "none"}, "notes_on_the_results": {"notes": ["By Löwdin's projections, Al1's p orbital along the axis of Vzz holds 0.37 electrons, and the two across it 0.40 each on average; Al2's p orbital along the axis of Vzz holds 0.40 electrons, and the two across it 0.38 each on average. These counts move charge from anions to cations, so they compare only between sites with like neighbours, and to about 0.03 electron. In our tests an imbalance of under 0.2 electron followed the gradient poorly.", "Where the asymmetry is near 1, Vzz's sign and axis say little."]}, "run_times": {"this_property": ["r²SCAN single point with electric field gradients (52 atoms, 60 k-points): 16 s on 16 vCPUs (AMD EPYC).", "r²SCAN single point (52 atoms, 60 k-points): 29 s on 16 vCPUs (AMD EPYC).", "Together these used 12 vCPU-minutes."]}}